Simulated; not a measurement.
{"title": "AsH₂* + H* → AsH* + H₂(g), at a threefold atom at the trench's edge and the dimer atom that it bears (Ga–AsH₂ and As–H) on GaAs(001)-β2(2×4)", "sort": "elimination from an adsorbed fragment", "process": "epitaxy on GaAs from the vapour, or its doping, pretreatment or contamination", "equation": "AsH₂* + H* → AsH* + H₂(g)", "surface": "GaAs(001)-β2(2×4): two As dimers on top and one in a trench. It is clean but for the reacting site. The site is a threefold atom at the trench's edge and the dimer atom that it bears (Ga and As), of which the first bears AsH₂ and the second H. In the equation, * marks a group on the surface.", "series": [{"series": "elimination from an adsorbed fragment, as the reaction changes (crystal: GaAs; face: (001)-β2(2×4); cover of the other sites: none; site: a threefold atom at the trench's edge and the dimer atom that it bears)", "what_changes": "the reaction", "here": "AsH₂* + H* → AsH* + H₂(g), at a threefold atom at the trench's edge and the dimer atom that it bears (Ga–AsH₂ and As–H)"}], "method": {"slab": "The slab has 7 atomic layers, and was built at the bulk's r²SCAN+rVV10 lattice constants. Its lowest two layers are held, as is the underside's ending of H on three dangling bonds in four. The top's reconstruction and cover were chosen, and weren't tested against others. For this record DFT relaxed all but the 56 held atoms of the slab's 128 (Ga₄₄As₅₇H₂₇), in a periodic cell of 15.97 by 15.97 Å at 90° (2.55 nm²) that is 27.5 Å high.", "dft": "Plane-wave PAW DFT in our DFT code, with a cutoff of 510 eV (around which the plane waves fade out), the single k-point (0.25, 0.25), Gaussian smearing of 0.02 eV and a dipole correction. Each gas is one molecule in a box, at the same cutoff. Structures were converged on r²SCAN+rVV10's own forces, to 0.03 eV/Å unless a doubt says otherwise, by our optimiser, in which a learned potential only chooses the next point. Each energy is then a single point with a search for lower electronic states, magnetic ones included. The values in HSE06-D3(BJ), rev-vdW-DF2 and RPBE are such single points on r²SCAN+rVV10's structures, and not those methods' own minima or saddles. RPBE has no dispersion term, so can put a state that dispersion binds, as it does a large adsorbed molecule, far too high.", "search": "Paths were searched with the potential PET-MAD (PET-MAD-S 1.6, learned from r²SCAN without spin), with D3(BJ) added. From 4 choices of reacting atoms it relaxed 95 poses with the bonds half made, tried to climb from 7 of them to saddles, and drove the bonds from 10 other starts, and found 8 paths, repeats included. The choices were of these sorts: the group's H leaves with the other site's H; the group's H leaves with the other site's H, and its As atom bonds to that site. 3 of the lowest paths were then tried in DFT. The record gives one that runs downhill from the gas if there is one, and otherwise the lowest, preferring those without side reactions. Each saddle has a negative curvature in DFT, and was followed down on both sides. A lower path, or another reaction altogether, may exist.", "zero_point_terms": "They are harmonic, from the vibrations of 8 atoms at and around the reacting bonds, with all the others held. Each is for r²SCAN+rVV10's own states, and needn't suit a method whose value is between others."}, "known_errors": ["This sort of step hasn't been checked against measurements. Where 17 of our saddles' energies from the gas were set against experiments, mostly for small molecules on silicon and metals, r²SCAN+rVV10 was off by 0.38 eV on average (70% of their mean size), and too low in 16. On the same structures the error was 0.30 eV (55%) in rev-vdW-DF2, 0.28 eV (51%) in RPBE.", "In 94 random steps of this kind, a second search with two to four times the tries found a path more than 0.1 eV lower, or one with no barrier, in 6, where barriers averaged 1.0 eV. Six slower ones hadn't ended, and neither search can find a mechanism that wasn't among its routes.", "On our structures, mostly of non-metals, VASP's single points repeated 133 of r²SCAN+rVV10's barriers to 0.008 eV on average (1% of their mean size), and 159 reaction energies to 0.012 eV (1%). A finer k-mesh moved such values by under 0.01 eV on average (under 1%), and by 0.17 eV at most.", "Energies are electronic ones, extrapolated to no smearing, with no zero-point, thermal or entropy terms and no spin–orbit coupling. They hold for this slab and coverage, and the slab's size wasn't varied for this case."], "doubts": ["Some of these results are doubtful; see the notes after them."], "reacting_bonds": {"site_and_mechanism": "the group's H leaves with the other site's H", "bonds_to_form": ["H127–H125"], "bonds_to_break": ["As126–H127", "As4–H125"]}, "outcome": "One saddle was found on the path.", "values": [{"quantity": "barrier", "definition": "The energy of the saddle less that of the surface before the step.", "eV": {"r²SCAN+rVV10": 1.84, "HSE06-D3(BJ)": 2.02, "rev-vdW-DF2": 1.59, "RPBE": 1.62}, "agreement": "The slab's 3 methods with dispersion span 0.43 eV, or 23% of r²SCAN+rVV10's value.", "zero_point_term_to_add_eV": {"r²SCAN+rVV10": -0.1}}, {"quantity": "reverse barrier", "definition": "The energy of the saddle less that of the path's end.", "eV": {"r²SCAN+rVV10": 0.17, "HSE06-D3(BJ)": 0.22, "rev-vdW-DF2": 0.07, "RPBE": 0.15}, "agreement": "The slab's 3 methods with dispersion span 0.15 eV, or 88% of r²SCAN+rVV10's value.", "zero_point_term_to_add_eV": {"r²SCAN+rVV10": 0.04}}, {"quantity": "reaction energy", "definition": "The energy of the products apart less that of the surface before the step. It's negative where the step releases energy. The surface after was relaxed from this path's end, and may not be in its lowest form.", "eV": {"r²SCAN+rVV10": 1.7, "HSE06-D3(BJ)": 1.86, "rev-vdW-DF2": 1.56, "RPBE": 1.46}, "agreement": "The slab's 3 methods with dispersion agree on the sign, and span 0.30 eV, or 18% of r²SCAN+rVV10's value. RPBE, without dispersion, has the same sign as r²SCAN+rVV10.", "zero_point_term_to_add_eV": {"r²SCAN+rVV10": -0.17}}, {"quantity": "reaction energy to the lowest product found", "definition": "The same equation's energy, to the lowest product of a separate search over sites and conformers, which a learned potential proposed and DFT relaxed. No path to that product was calculated. This case's series take this value. Its route or site, before it relaxed: the group's H leaves with the other site's H, and its As atom bonds to that site. In it As4 is bonded to As6, As126 and Ga13; As126 is bonded to H128, Ga14 and As4.", "eV": {"r²SCAN+rVV10": 0.69, "HSE06-D3(BJ)": 0.82, "rev-vdW-DF2": 0.47, "RPBE": 0.29}, "agreement": "The slab's 3 methods with dispersion agree on the sign, and span 0.35 eV, or 51% of r²SCAN+rVV10's value. RPBE, without dispersion, has the same sign as r²SCAN+rVV10."}, {"quantity": "reaction energy before anything leaves", "definition": "The energy of the path's end less that of the surface before the step.", "eV": {"r²SCAN+rVV10": 1.67, "HSE06-D3(BJ)": 1.81, "rev-vdW-DF2": 1.52, "RPBE": 1.47}, "agreement": "The slab's 3 methods with dispersion agree on the sign, and span 0.29 eV, or 17% of r²SCAN+rVV10's value. RPBE, without dispersion, has the same sign as r²SCAN+rVV10.", "zero_point_term_to_add_eV": {"r²SCAN+rVV10": -0.14}}, {"quantity": "desorption energy of what leaves", "definition": "The energy of the products apart less that of the path's end. It includes the surface's relaxation afterwards, and no barrier to it was searched for.", "eV": {"r²SCAN+rVV10": 0.03, "HSE06-D3(BJ)": 0.05, "rev-vdW-DF2": 0.05, "RPBE": -0.01}, "agreement": "The slab's 3 methods with dispersion agree on the sign, and span 0.02 eV.", "zero_point_term_to_add_eV": {"r²SCAN+rVV10": -0.02}}], "rate_constants": {"about": "log₁₀ of rates in s⁻¹ over one saddle at one site, by harmonic transition-state theory. Each takes its method's energies, and r²SCAN+rVV10's quantum vibrations of the atoms that the zero-point terms cover, with those under 50 cm⁻¹ raised to that. The spread is that of the methods with dispersion. It isn't the whole error, since tunnelling, other paths, anharmonic motion and the other atoms' entropy are left out. None is given where a barrier is too low for the theory, or from a molecule that the method binds by under 3kT. They haven't been checked against measurements, and aren't rates of growth or etching.", "tables": [{"of": "From the surface before the step over the saddle.", "rates": [{"celsius": 400, "log10_per_second": {"r²SCAN+rVV10": 0.4, "HSE06-D3(BJ)": -1.0, "rev-vdW-DF2": 2.3, "RPBE": 2.1}, "spread_in_decades": 3.3}, {"celsius": 550, "log10_per_second": {"r²SCAN+rVV10": 2.9, "HSE06-D3(BJ)": 1.8, "rev-vdW-DF2": 4.5, "RPBE": 4.2}, "spread_in_decades": 2.7}, {"celsius": 700, "log10_per_second": {"r²SCAN+rVV10": 4.6, "HSE06-D3(BJ)": 3.7, "rev-vdW-DF2": 6.0, "RPBE": 5.8}, "spread_in_decades": 2.3}]}]}, "states": {"about": "All of these are r²SCAN+rVV10's, unless a key names another method. An atom's number is its place in the cell, and a bonded neighbour is any atom within about 1.3 times the sum of the covalent radii, which at a saddle can be a mere contact. Energies count from the surface before the step, with any arriving gas far away. An imaginary wavenumber is from DFT's curvature along a direction that the optimiser's model gave, so its size is a lower limit. Stiff vibrations are the harmonic ones above 1300 cm⁻¹, of the atoms around the reacting bonds alone. Bader's charges are left out where their basins were doubtful, and on a slab with covalent bonds between like atoms, where their signs can mislead. Löwdin's are on another scale, and are too positive by the electrons that their orbitals miss, as their mean shows. Atoms' moments are Hirshfeld's. A slab's gap and edges are those of the whole thin slab at its k-points, surface states and underside included, so they aren't the material's own. Those points omit Γ, so they can overstate even the slab's gap, and serve only to compare states. Where a molecule has no bound empty level, its LUMO is a state of its box. The dipole is the whole cell's, and is positive where its positive end is on top.", "in_order": [{"state": "the surface before the step", "is": "a minimum", "energy_eV": 0.0, "lengths_Å": {"H127–H125": 3.89, "As126–H127": 1.52, "As4–H125": 1.51}, "stiff_vibrations_per_cm": [2146, 2159, 2191], "bonded_neighbours_Å": {"As4": "H125 1.51, As6 2.49, Ga13 2.51, Ga14 2.51", "H125": "As4 1.51", "As126": "H128 1.52, H127 1.52, Ga14 2.43", "H127": "As126 1.52"}, "loewdin_charges_e": {"As4": 0.16, "H125": 0.05, "As126": 0.0, "H127": 0.02, "mean of all atoms": 0.03}, "gap_eV": {"r²SCAN+rVV10": 1.55, "HSE06-D3(BJ)": 1.99}, "band_edges_from_the_vacuum_eV": {"r²SCAN+rVV10": {"highest_filled": -5.21, "lowest_empty": -3.66}, "HSE06-D3(BJ)": {"highest_filled": -5.43, "lowest_empty": -3.44}}, "dipole_e_Å": -0.65}, {"state": "the path's start", "is": "a minimum", "energy_eV": 0.0, "lengths_Å": {"H127–H125": 3.83, "As126–H127": 1.52, "As4–H125": 1.51}}, {"state": "the saddle", "is": "a saddle", "energy_eV": 1.84, "lengths_Å": {"H127–H125": 0.79, "As126–H127": 2.2, "As4–H125": 2.36}, "angles_deg": {"As126–H127–H125": 137, "As4–H125–H127": 131}, "imaginary_wavenumber_per_cm": 344, "stiff_vibrations_per_cm": [2152, 3327], "bonded_neighbours_Å": {"As4": "As6 2.47, Ga14 2.49, Ga13 2.50", "H125": "H127 0.79", "As126": "H128 1.52, Ga14 2.42", "H127": "H125 0.79"}, "loewdin_charges_e": {"As4": 0.06, "H125": 0.04, "As126": 0.05, "H127": 0.02, "mean of all atoms": 0.03}, "moments_muB": {"cell": 0.0, "As126": -0.51, "As4": 0.32}, "gap_eV": {"r²SCAN+rVV10": 0.34, "HSE06-D3(BJ)": 0.69}, "dipole_e_Å": -0.76}, {"state": "the path's end", "is": "a minimum", "energy_eV": 1.67, "lengths_Å": {"H127–H125": 0.74, "As126–H127": 3.34, "As4–H125": 3.49}, "stiff_vibrations_per_cm": [2128, 4390], "bonded_neighbours_Å": {"As4": "As6 2.46, Ga14 2.50, Ga13 2.50", "H125": "H127 0.74", "As126": "H128 1.53, Ga14 2.42", "H127": "H125 0.74"}, "loewdin_charges_e": {"As4": 0.09, "H125": 0.04, "As126": -0.01, "H127": 0.04, "mean of all atoms": 0.03}, "moments_muB": {"cell": 0.0, "As126": -0.75, "As4": 0.53}, "gap_eV": {"r²SCAN+rVV10": 0.33, "HSE06-D3(BJ)": 0.7}, "dipole_e_Å": -0.78}, {"state": "the surface after the step", "is": "a minimum", "stiff_vibrations_per_cm": [2130], "bonded_neighbours_Å": {"As4": "As6 2.46, Ga13 2.50, Ga14 2.50", "As126": "H128 1.53, Ga14 2.42"}, "loewdin_charges_e": {"As4": 0.09, "As126": -0.01, "mean of all atoms": 0.03}, "moments_muB": {"cell": 0.0, "As126": -0.77, "As4": 0.54}, "gap_eV": {"r²SCAN+rVV10": 0.36, "HSE06-D3(BJ)": 0.74}, "band_edges_from_the_vacuum_eV": {"r²SCAN+rVV10": {"highest_filled": -5.29, "lowest_empty": -4.93}, "HSE06-D3(BJ)": {"highest_filled": -5.48, "lowest_empty": -4.74}}, "dipole_e_Å": -0.78}, {"state": "the leaving gas", "is": "a molecule of H₂", "lengths_Å": {"H127–H125": 0.74}, "stiff_vibrations_per_cm": [4430], "bonded_neighbours_Å": {"H125": "H127 0.74", "H127": "H125 0.74"}, "loewdin_charges_e": {"H125": 0.04, "H127": 0.04, "mean of all atoms": 0.04}, "homo_lumo_gap_eV": {"r²SCAN+rVV10": 10.91, "HSE06-D3(BJ)": 11.49}}]}, "structures": {"about": "Positions in Å of the reacting groups and the atoms that hold them, with the vacuum along +z. The slab is periodic in its plane, so two bonded atoms may be printed a cell apart. The minima and saddles are r²SCAN+rVV10's.", "the path's start": "As4 8.06 6.83 15.20; As6 8.04 9.28 15.59; Ga13 5.94 6.17 14.03; Ga14 10.19 6.12 14.08; H125 8.04 6.38 16.64; As126 12.24 6.05 15.37; H127 11.77 7.19 16.26; H128 11.62 5.00 16.29", "the saddle": "As4 8.08 6.77 15.31; As6 8.04 9.23 15.58; Ga13 5.99 6.17 14.08; Ga14 10.12 6.13 14.04; H125 9.66 6.42 17.03; As126 12.04 6.25 15.51; H127 10.45 6.40 17.02; H128 11.98 4.74 15.74", "the path's end": "As4 8.12 6.80 15.23; As6 8.06 9.24 15.57; Ga13 6.01 6.16 14.05; Ga14 10.22 6.11 14.07; H125 10.31 7.38 17.89; As126 12.44 5.90 15.03; H127 11.03 7.31 17.72; H128 11.98 4.65 15.78"}, "notes_on_the_results": {"doubts": ["On this path the group's As atom doesn't bond to the site that has lost its H. So the path's reaction energy, and any reverse barrier, are those of a form that lies well above the lowest product."]}, "run_times": ["relaxations with the learned potential PET-MAD and D3(BJ) (128 atoms): 26 s on 8 vCPUs (Intel Xeon).", "search for the step's paths with the learned potential PET-MAD and D3(BJ) (128 atoms): 2,290 s on 16 vCPUs (AMD EPYC).", "r²SCAN+rVV10 relaxation in our DFT code, with the learned potential PET-MAD choosing the steps, 4 runs (126 to 128 atoms): 129 to 461 s each on 16 vCPUs (AMD EPYC, Intel Xeon 6975P-C).", "r²SCAN+rVV10 single point in our DFT code, with a search for lower electronic states, 8 runs (126 to 128 atoms): 274 to 2,551 s each on 16 vCPUs (AMD EPYC, AMD EPYC 9755, Intel Xeon).", "r²SCAN+rVV10 search for saddles and their ends in our DFT code, with the learned potential PET-MAD choosing the steps (128 atoms): 11,607 s on 16 vCPUs (Intel Xeon).", "r²SCAN+rVV10 relaxation of a molecule in our DFT code, with the learned potential PET-MAD choosing the steps (2 atoms): 37 s on 8 vCPUs (Intel Xeon).", "r²SCAN+rVV10 single point of a molecule in our DFT code, with a search for lower electronic states (2 atoms): 36 s on 8 vCPUs (Intel Xeon).", "rev-vdW-DF2 single point of a molecule in our DFT code, with a search for lower electronic states (2 atoms): 13 s on 8 vCPUs (Intel Xeon).", "RPBE single point of a molecule in our DFT code, with a search for lower electronic states (2 atoms): 14 s on 8 vCPUs (Intel Xeon).", "HSE06-D3(BJ) single point of a molecule in our DFT code, with a search for lower electronic states (2 atoms): 13 s on 8 vCPUs (Intel Xeon).", "rev-vdW-DF2 single point in our DFT code, with a search for lower electronic states, 2 runs (126 to 128 atoms): 177 to 179 s each on 16 vCPUs (AMD EPYC).", "RPBE single point in our DFT code, with a search for lower electronic states, 2 runs (126 to 128 atoms): 158 to 246 s each on 16 vCPUs (AMD EPYC, Intel Xeon).", "a run of our DFT code that needed more memory, 3 runs (126 to 128 atoms): 391 to 1,590 s each on 16 vCPUs (AMD EPYC, Intel Xeon).", "HSE06-D3(BJ) single point in our DFT code, with a search for lower electronic states, 2 runs (126 to 128 atoms): 1,267 to 1,809 s each on 32 vCPUs (Intel Xeon).", "rev-vdW-DF2 single points on 3 structures in our DFT code, with a search for lower electronic states (128 atoms): 1,202 s on 16 vCPUs (AMD EPYC).", "RPBE single points on 3 structures in our DFT code, with a search for lower electronic states (128 atoms): 1,288 s on 16 vCPUs (AMD EPYC).", "HSE06-D3(BJ) single points on 3 structures in our DFT code, with a search for lower electronic states (128 atoms): 3,473 s on 32 vCPUs (AMD EPYC).", "r²SCAN+rVV10 force constants by finite differences in our DFT code, 4 runs (126 to 128 atoms): 2,000 to 4,571 s each on 16 vCPUs (AMD EPYC, Intel Xeon).", "r²SCAN+rVV10 force constants by finite differences in our DFT code (2 atoms): 33 s on 8 vCPUs (Intel Xeon).", "search for the lowest product with the learned potential PET-MAD and D3(BJ) (128 atoms): 239 s on 16 vCPUs (AMD EPYC).", "ωB97M-V single point in our DFT code, with a search for lower electronic states (126 atoms): 3,435 s on 32 vCPUs (Intel Xeon)."]}